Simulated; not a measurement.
{"formula": "WO2Cl2", "space_group": "Pmc2_1", "property": "point defect", "of": {"defect": "S on Cl's site"}, "method": {"name": "HSE06 supercell at one k-point, with the atoms held where r²SCAN+rVV10 left them after a search in PBEsol, and corrected for its size", "program": "VASP 6.6.1, with our DFT code for the band gap and the permittivities, and pydefect 0.10.1 for the correction"}, "notes": ["Charges from +3 to −1 were calculated, in a supercell of 50 atoms whose images lie 10.9 Å apart. There, at one mean-value k-point, away from Γ, VASP relaxed 16 defect structures with PBEsol, and then, with r²SCAN+rVV10, the best at each charge that the defect held. A relaxation stops, often at its first step in the second functional, once it is predicted to gain under 4 meV more in the first or 8 meV in the second, and that gain is counted. One that runs out of steps may have up to 50 meV left. The size correction (after Kumagai and Oba) uses a static permittivity of 3.9 to 8.9 by axis.", "In such a compound of W, HSE06's gap may be too wide as well as too narrow, and the levels' depths err with it.", "The remaining notes are on the crystal's structure and ground state.", "The gap in r²SCAN+rVV10 is typically 20 to 30% too narrow, by our tests."], "caution": "Some of these results are doubtful; see the notes after them.", "values": {"host_band_gap_eV": 3.2, "stable_charges": [3, 1, -1], "further_charges_may_be_stable": true, "transition_levels": [{"charges": "+3/+1", "above_valence_band_eV": 1.62, "below_conduction_band_eV": 1.58}, {"charges": "+1/-1", "above_valence_band_eV": 2.15, "below_conduction_band_eV": 1.05}]}, "structure": {"cell": {"a": 7.978, "b": 3.865, "c": 7.623}, "sites": [["W", "2a", 0, 0.0554, 0], ["O", "2a", 0, 0.0071, 0.2308], ["O", "2a", 0, 0.4925, 0.483], ["Cl", "4c", 0.2838, 0.0165, 0.4664]], "relaxed_in": "r²SCAN+rVV10", "starting_structure": "a calculated one from the Materials Project"}, "ground_state": {"method": "r²SCAN+rVV10", "program": "our DFT code", "energy_above_hull_meV_per_atom": 17, "magnetic_order": "none"}, "notes_on_the_results": {"notes": ["VASP then ran HSE06 on five of the defect's structures and on the perfect cell, with the atoms held. Those are the states that were stable in r²SCAN or might become so, and the hybrid hasn't tested any other charge. The valence-band top is the perfect cell's highest level, moved by r²SCAN's step from its k-point to the true top, and the gap of 3.2 eV is HSE06's by our DFT code. These values leave out spin–orbit coupling, which narrows the ground state's gap by 0.07 eV.", "As the Fermi level rises through the gap, the defect's charge goes from +3 to +1, then −1. (+3/+1) lies 1.62 eV above the valence-band top and 1.58 eV below the conduction-band bottom. It takes more than one electron at once (negative U), and there the charge +2 lies 0.40 eV higher. (+1/−1) lies 2.15 eV above the valence-band top and 1.05 eV below the conduction-band bottom. It takes more than one electron at once, but there the charge 0 lies 0.07 eV higher, so near that a negative U isn't shown.", "Counting from the valence-band top, the study from r²SCAN+rVV10's energies, in the same gap, has (+3/+1) at 1.55 eV; (+1/−1) at 2.04 eV.", "At a charge of −1, it has 1 W at 2.15 Å, where Cl had 1 W at 2.30 Å. At a charge of +1, it has 1 Cl at 2.05 Å and 1 W at 2.46 Å, where Cl had 1 W at 2.30 Å, and lies 0.6 Å off the site, and one Cl atom has moved 1.2 Å towards the defect's site. At a charge of +3, it has 2 O at 1.63 Å and 1 W at 2.34 Å, where Cl had 1 W at 2.30 Å, and lies 1.5 Å off the site.", "At a charge of +3, HSE06 leaves a force of 1.2 eV/Å, net of any in the perfect cell, on an atom, so that state might gain up to some tenths of an eV by relaxing.", "At a charge of +3 and +1 at least one starting structure didn't settle, or rearranged the whole cell, and is left out.", "No charge more positive than +3 was calculated, though it may reach one, so a level may be missing. Only the nearest neighbours are listed, so longer bonds may be left out.", "The remaining notes are on the crystal's structure and ground state.", "The crystal lies 17 meV per atom above another structure of this formula, one from our own calculations in space group Cc."], "on_the_method": {"known_error": "Only two deep acceptors' levels were checked, which were 0.06 and 0.13 eV deeper than measured."}}, "run_times": {"this_property": ["Our DFT code, r²SCAN single point, 2 runs (10 atoms): 11 s (40 k-points) and 18 s (160 k-points) on 4 vCPUs (AMD EPYC).", "Our DFT code, r²SCAN single point with band energies, 2 runs (10 atoms, 40 k-points): 12 s (bands at 20 k-points) and 24 s (bands at 69 k-points) on 4 vCPUs (AMD EPYC).", "Our DFT code, HSE06 single point with band energies (10 atoms, 54 k-points, bands at 4 k-points): 63 s on 16 vCPUs (AMD EPYC).", "Our DFT code, r²SCAN single point with band energies (10 atoms, 108 k-points, bands at 4 k-points): 10 s on 4 vCPUs (AMD EPYC).", "Our DFT code, r²SCAN DFPT Γ-point phonons, permittivity and Born charges with their ground state (10 atoms, 72 k-points, further k-points of its own for the field's response): 33 s on 16 vCPUs (AMD EPYC).", "pydefect, finite-size charge corrections, 21 runs: 2 to 4 s each on 4 vCPUs, summing to 54 s.", "Its runs, timed or not, include those on the perfect crystal, and the semilocal search for the defect's structures."]}}